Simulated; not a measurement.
{"formula": "Cu2SiS3", "space_group": "Cc", "property": "self-trapping of a carrier as a small polaron", "of": {"carrier": "hole"}, "method": {"name": "r²SCAN supercell at one k-point, searched from several distortions in PBEsol, with the carrier's self-interaction avoided by taking its energy from an orbital of the distorted, neutral cell and its forces from a run with a twentieth of it", "program": "VASP 6.6.1, with our DFT code for the permittivities", "known_error": "In 34 cases in oxides and halides, of which only three were free holes, it agreed with measurement on whether a carrier traps itself."}, "notes": ["A starting distortion around a single atom was calculated for Cu and S, and for no other element. A lower state may have been missed, since the starting structures covered two of the three sites of S.", "Only a few of the crystal's bonds and sites were distorted, so a trap elsewhere isn't ruled out.", "The remaining notes are on the crystal's structure and ground state.", "r²SCAN puts Cu's and Ag's filled d levels too high, so such a compound's gap is typically 0.6 to 1.1 eV too narrow, and can close."], "structure": {"cell": {"a": 6.308, "b": 11.103, "c": 6.288, "beta": 108.32}, "sites": [["Cu", "4a", 0, 0.0875, 0], ["Cu", "4a", 0, 0.2549, 0.4969], ["Si", "4a", 0.0215, 0.4152, 0.0197], ["S", "4a", 0.3716, 0.4158, 0.1168], ["S", "4a", 0.3821, 0.2387, 0.6171], ["S", "4a", 0.387, 0.0758, 0.1442]], "relaxed_in": "r²SCAN", "starting_structure": "a calculated one from the Materials Project"}, "values": {"trapping_energy_eV": 0.0}, "ground_state": {"method": "r²SCAN", "program": "our DFT code", "energy_above_hull_meV_per_atom": 6, "magnetic_order": "none"}, "notes_on_the_results": {"notes": ["The supercell has 48 atoms, and its images lie 9.6 Å apart. In that cell, at one mean-value k-point, away from Γ, VASP relaxed seven starting distortions with PBEsol, in which none bound the hole, and then the likeliest of them with r²SCAN. In r²SCAN, at that k-point, the undistorted cell's highest filled orbital is 68% on Cu and 31% on S, counting only what lies within spheres about the atoms.", "No self-trapped hole was found. From the likeliest starting structure it spread too far to count as localised in both functionals, even when the forces that it exerts on the atoms were artificially increased. So the trapping energy is given as 0. A large polaron, wider than the cell, isn't ruled out."]}, "run_times": {"this_property": ["Our DFT code, r²SCAN single point (12 atoms, 45 k-points): 6 s on 4 vCPUs (AMD EPYC 9R45).", "Our DFT code, r²SCAN DFPT Γ-point phonons, permittivity and Born charges with their ground state (12 atoms, 80 k-points, further k-points of its own for the field's response): 86 s on 16 vCPUs (AMD EPYC)."]}}